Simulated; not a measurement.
{"formula": "PtAgAu14", "space_group": "Amm2", "property": "plasma frequency and Fermi velocity", "method": {"name": "r²SCAN", "program": "The DFT code and BoltzTraP2 26.3.1", "known_error": "In our tests on 28 metals, its plasma frequencies missed the measured ones by 13% in the median and were mostly too high, most of all in the magnets Fe and FeSn, at 1.7 and 2.6 times the measured."}, "notes": ["BoltzTraP2 interpolated the bands from 6444 irreducible k-points. The sums over the Fermi surface are at 300 K, without spin–orbit coupling. The plasma frequency is Drude's, unscreened. All electrons are taken to have one mean free path λ, which isn't calculated. Correlations that make electrons heavier are left out."], "structure": {"cell": {"a": 9.575, "b": 5.831, "c": 9.955}, "sites": [["Pt", "2a", 0, 0, 0], ["Ag", "2a", 0, 0, 0.5006], ["Au", "2b", 0.5, 0, 0.3382], ["Au", "2b", 0.5, 0, 0.8386], ["Au", "4c", 0.2464, 0, 0.1688], ["Au", "4c", 0.2503, 0, 0.6689], ["Au", "4d", 0, 0.2486, 0.7499], ["Au", "4e", 0.5, 0.2495, 0.0883], ["Au", "8f", 0.247, 0.2492, 0.9199]], "relaxed_in": "r²SCAN", "starting_structure": "a calculated one from the Alexandria database"}, "values": {"plasma_frequency_eV": 6.65, "rms_fermi_velocity_1e5_m_per_s": 10.5, "resistivity_times_mean_free_path_1e-16_ohm_m2": 12.3, "lowest_plasma_frequency_eV": 6.32, "highest_plasma_frequency_eV": 7.23, "resistivity_times_mean_free_path_along_best_axis_1e-16_ohm_m2": 10.6, "resistivity_times_mean_free_path_along_worst_axis_1e-16_ohm_m2": 13.4}, "ground_state": {"method": "r²SCAN", "program": "dft", "energy_above_hull_meV_per_atom": 11, "magnetic_order": "none"}, "notes_on_the_results": {"notes": ["The plasma frequency is 7.23 eV along a, 6.36 along c and 6.32 along b, with a root mean square of 6.65. On their own k-mesh, these sums have 0.27 states per eV and atom at the Fermi level.", "The resistivity times λ is 10.6 × 10⁻¹⁶ Ω m² along a, 13.3 along b and 13.4 along c, with a harmonic mean of 12.3."]}, "run_times": {"this_property": ["r²SCAN single point with band energies, 25 runs (16 atoms, 180 k-points): from 41 s (bands at 60 k-points) to 4.0 min (bands at 585 k-points) on 16 vCPUs (Intel Xeon), summing to 63 min.", "BoltzTraP2, band interpolation and Boltzmann transport, 5 runs (16 atoms, 7 bands): from 8 s (60 irreducible k-points) to 45 s (2,371 irreducible k-points) on 4 vCPUs (AMD EPYC), summing to 91 s.", "BoltzTraP2, band interpolation and Boltzmann transport (16 atoms, 7 bands, 6,444 irreducible k-points): 3.9 min on 32 vCPUs (AMD EPYC).", "Together these used 19 vCPU-hours."]}}